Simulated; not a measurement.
{"formula": "CuAl2O4", "space_group": "Fd-3m", "property": "vacancy", "of": {"defect": "Cu vacancy", "charge": 0}, "method": {"name": "r²SCAN supercell, relaxed in a fixed cell", "program": "dft", "known_error": "In 25 pure metals the vacancy's energy was 0.3 eV from the measured one on average and up to 1.1 eV off, and five vacancies other than O's in compounds with a gap were 0.2 to 1.1 eV too low; no alloy or metallic compound was checked, and of magnetic compounds only two oxides, whose O vacancies were 0.3 and 0.9 eV too high."}, "notes": ["Only the neutral defect was calculated, though in a crystal with a gap a charged one may cost less.", "The remaining notes are on the crystal's structure and ground state.", "A real form can lie above another if it is made at high pressure or temperature. DFT can also misrank two forms, as r²SCAN puts rutile above anatase, and hcp Co above bcc.", "r²SCAN can choose the wrong magnetic order, or give one to a crystal that really has none."], "caution": "The crystal's structure or ground state is in some doubt; see the notes after the results.", "values": {"formation_energy_with_its_atom_put_in_its_element_eV": null, "element_as": null, "change_of_net_moment_muB": null}, "structure": {"origin_choice": 2, "cell": {"a": 8.079}, "sites": [["Cu", "8a", 0.125, 0.125, 0.125], ["Al", "16d", 0.5, 0.5, 0.5], ["O", "32e", 0.2643, 0.2643, 0.2643]], "relaxed_in": "r²SCAN", "starting_structure": "a calculated one from the Materials Project"}, "ground_state": {"method": "r²SCAN", "program": "dft", "energy_above_hull_meV_per_atom": 73, "magnetic_order": "antiferromagnetic"}, "notes_on_the_results": {"notes": ["Its energy isn't settled. The crystal itself has a lower form, into which the defect lets it relax. With the atom put back, the supercell of 112 atoms relaxes to 2 meV per atom under the crystal, or 0.26 eV in all. There O has moved furthest, by 0.16 Å, and to within 0.1 Å the space group is Cmce. In a supercell of 112 atoms that repeats every 11.2 Å, the calculation gave 2.81 eV for the vacancy, against fcc Cu (space group Fm-3m). That is after 0.11 eV was taken off, by an estimate, for electrons or holes that crowd the bands. The vacancy is set against the supercell relaxed without it, which lies 0.26 eV under the undistorted crystal. The cell's net moment changed by 1.98 μB. A lone vacancy's energy in this crystal may be very different, so nothing here counts as a value. A learned potential (PET-OMat) gave DFT its first guess. Four further starting structures for DFT had a new bond between two of the vacancy's anions. Those gave no clearly lower form.", "The remaining notes are on the crystal's structure and ground state.", "Another structure of this formula, one from the Materials Project in space group Cm, lies 8 meV per atom below the crystal.", "A distortion to a lower symmetry strains the crystal by up to 2.4% and shifts atoms by up to 0.05 Å, which is averaged out in the structure that is given.", "Without a U, the gap in r²SCAN of a compound with moments on an open d shell can be several times too narrow."]}, "run_times": {"this_property": ["The learned potential PET-OMat, relaxations of a supercell with a vacancy (111 atoms, 1 defect position): 79 s on 16 vCPUs (Intel Xeon).", "r²SCAN relaxation in a fixed cell, 7 runs (2×2×2 k-mesh, spin-polarised): from 1.7 min (112 atoms, 6 steps) to 8.1 min (111 atoms, 16 steps) on 16 vCPUs (Intel Xeon), summing to 29 min.", "r²SCAN single point, 11 runs (spin-polarised): from 31 s (28 atoms, 192 k-points) to 9.9 min (111 atoms, 48 k-points) on 16 vCPUs (Intel Xeon), summing to 27 min.", "r²SCAN single point (28 atoms, 32 k-points, spin-polarised): 68 s on 4 vCPUs (Intel Xeon).", "Together these used 15 vCPU-hours.", "Its runs, timed or not, include those on the perfect crystal, but not any shared ones behind its element's energy."]}}